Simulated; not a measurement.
{"material": "V2CAs", "space_group": "P6_3/mmc (194)", "method": "Plane-wave PAW DFT in our DFT code, on a perfect, fully ordered crystal, which may really be disordered, or stable only at another pressure or temperature. The main method, r²SCAN, relaxed it at 0 K within its space group, and searched its primitive cell for a lower electronic or magnetic state. Its Fermi surface is in r²SCAN, PBEsol, LAK (the meta-GGA of Lebeda, Aschebrock and Kümmel), HSE06 and r²SCAN with spin–orbit coupling, all from that structure and any moments, with no further search. Spin–orbit coupling is left out unless it's named. The interpolated bands were cut into sheets at a row of energies, for a thermal mean at 295 K, and Chambers's formula was summed over the electrons' semiclassical orbits on them, without magnetic breakdown. Except in any section on phonons, the scattering isn't calculated. Every state is assumed to have either the same mean free path λ or the same relaxation time, whose size then cancels from the weak-field Hall coefficient.", "definitions": "The Hall tensor R is that of E = (R B) × J, and is negative for electrons. Its mean is a third of its trace. The Hall density is 1/|eR|, from that mean, and counts the carriers only for a single round pocket. ρλ is the resistivity times an equal path, and its mean is that of the mean conductivity. The Hall mobility is the size of the mean R over the mean resistivity, so in an anisotropic metal it mixes directions. It's left out where the anisotropy is extreme, or puts it above the mobility for every choice of axes. The ballistic conductance is per area of the named plane. x lies along a, y in the plane of a and b, and z at right angles to both.", "tests": "Our tests, as shares of a Hall tensor's largest component (or of 0.5e-10 m³/C, if that is more), for assumed scattering: in the main method, finer meshes and sheets moved about 4,000 metals' tensors at 0 K by a median 0.3%, about one in 100 by over 10%, and the worst by 56%. Our own sum over the triangles stands in for the orbits where the usual sheets failed, where ρλ differs over tenfold between directions, or where the tensors at 0 and 295 K lie very far apart. In PBEsol, VASP with BoltzTraP2 repeated 131 cells of up to 8 atoms within a median 2.5% for equal paths and 5% for equal times, though a tenth were over about 20% off, and the worst 73%. The finer settings moved the mean transverse magnetoresistance at 100 T nm by a median 0.3% of itself and up to 20%, where it's over 0.001%. HSE06's k-mesh is twice as coarse as the others', and neither it nor the phonons' meshes were tested.", "lab_check": "Our Hall coefficients missed their lab check, which was fixed beforehand for equal paths. In 15 nonmagnetic compounds at room temperature, two of them silicides and none an aluminide, the main method's differed from the measured ones by a median 59%, with one sign wrong, and 5 of 14 elements' signs were wrong too. For equal times the compounds' differed by 57%, with no sign wrong. With the phonons' own scattering they differed by 39%, with no sign wrong, in the 14 that gave a value. Most of the measurements are of films or were read off figures, and three doubtful ones were left out. Other studies of three of our worst misses, which we looked for only afterwards, differ from those used by up to tenfold and lie nearer to ours, so these figures may overstate our errors up to twofold.", "series": ["Crystals in P6_3/mmc with 2 C, 4 V and 2 X in the primitive cell: Hall coefficients"], "doubts": ["Some of these results are doubtful; see the notes after them."], "with_the_phonons'_scattering": "Its phonons weren't calculated, so its stability is unchecked too.", "Hall_coefficient_at_295_K_for_assumed_scattering_1e-10_m3_C": {"r²SCAN": {"equal_mean_free_paths": {"field along a": -0.818, "field along c": -2.93, "mean": -1.52}, "equal_relaxation_times": {"field along a": -1.85, "field along c": -2.21, "mean": -1.97}}, "PBEsol": {"equal_mean_free_paths": {"field along a": -0.823, "field along c": -3.17, "mean": -1.6}, "equal_relaxation_times": {"field along a": -1.77, "field along c": -2.35, "mean": -1.97}}, "LAK": {"equal_mean_free_paths": {"field along a": -0.924, "field along c": -2.94, "mean": -1.59}, "equal_relaxation_times": {"field along a": -1.92, "field along c": -2.22, "mean": -2.02}}, "HSE06": {"equal_mean_free_paths": {"field along a": -0.557, "field along c": -2.89, "mean": -1.33}, "equal_relaxation_times": {"field along a": -1.84, "field along c": -2.08, "mean": -1.92}}, "r²SCAN with spin–orbit coupling": {"equal_mean_free_paths": {"field along a": -1.0, "field along c": -2.81, "mean": -1.6}, "equal_relaxation_times": {"field along a": -1.96, "field along c": -2.07, "mean": -2.0}}}, "its_mean_for_equal_paths": {"sign": "All 5 methods with a value have it negative, though they share that assumption.", "range_across_methods_1e-10_m3_C": 0.27, "as_percent_of_their_mean_size": 18.0}, "from_that_mean": {"r²SCAN": {"sign": "as of electrons", "Hall_density_1e22_per_cm3": 4.1, "Hall_density_per_atom": 0.483, "Hall_mobility_for_each_nm_of_path_cm2_V_s": 1.33}, "PBEsol": {"sign": "as of electrons", "Hall_density_1e22_per_cm3": 3.89, "Hall_density_per_atom": 0.458, "Hall_mobility_for_each_nm_of_path_cm2_V_s": 1.48}, "LAK": {"sign": "as of electrons", "Hall_density_1e22_per_cm3": 3.91, "Hall_density_per_atom": 0.461, "Hall_mobility_for_each_nm_of_path_cm2_V_s": 1.36}, "HSE06": {"sign": "as of electrons", "Hall_density_1e22_per_cm3": 4.68, "Hall_density_per_atom": 0.551, "Hall_mobility_for_each_nm_of_path_cm2_V_s": 1.07}, "r²SCAN with spin–orbit coupling": {"sign": "as of electrons", "Hall_density_1e22_per_cm3": 3.89, "Hall_density_per_atom": 0.458, "Hall_mobility_for_each_nm_of_path_cm2_V_s": 1.38}}, "by_band_in_r²SCAN_for_equal_paths": {"about": "The bands near the Fermi level, upwards in energy, but for those with next to no part. Two that a screw axis sticks together on a face of the zone count as one.", "bands": [{"percent_of_the_conductivity": 92.3, "part_of_the_mean_Hall_coefficient_1e-10_m3_C": -0.891}, {"percent_of_the_conductivity": 7.7, "part_of_the_mean_Hall_coefficient_1e-10_m3_C": -0.63}]}, "magnetoresistance": {"about": "The rise of the resistivity in a field, in % and to no finer than 0.001, for equal paths. It depends only on the field times the path. A mean is over fields and currents along x, y and z. These values have no lab check.", "transverse_mean": {"r²SCAN": {"100 T nm": 0.7, "1000 T nm": 25.0}, "PBEsol": {"100 T nm": 0.8, "1000 T nm": 26.0}, "LAK": {"100 T nm": 0.69, "1000 T nm": 24.0}, "HSE06": {"100 T nm": 0.65, "1000 T nm": 24.0}, "r²SCAN with spin–orbit coupling": {"100 T nm": 1.5, "1000 T nm": 39.0}}, "longitudinal_mean": {"r²SCAN": {"100 T nm": 0.33, "1000 T nm": 11.0}, "PBEsol": {"100 T nm": 0.42, "1000 T nm": 12.0}, "LAK": {"100 T nm": 0.31, "1000 T nm": 11.0}, "HSE06": {"100 T nm": 0.29, "1000 T nm": 10.0}, "r²SCAN with spin–orbit coupling": {"100 T nm": 0.34, "1000 T nm": 8.9}}, "in_r²SCAN_at_100_T_nm": {"field along x": {"current along x": 0.4, "current along y": 0.66, "current along z": 0.48}, "field along y": {"current along x": 0.65, "current along y": 0.41, "current along z": 0.48}, "field along z": {"current along x": 0.98, "current along y": 0.98, "current along z": 0.18}}}, "Fermi_surface": {"r²SCAN": {"rho_lambda_1e-16_ohm_m2": {"along a": 13.6, "along c": 8.75, "mean": 11.5}, "mean_speed_1e5_m_s": 3.92, "ballistic_conductance_1e15_S_m2": {"(0001)": 0.776, "(10-10)": 0.595, "(11-20)": 0.594, "(10-11)": 0.603}}, "PBEsol": {"rho_lambda_1e-16_ohm_m2": {"along a": 12.6, "along c": 8.56, "mean": 10.9}, "mean_speed_1e5_m_s": 3.72, "ballistic_conductance_1e15_S_m2": {"(0001)": 0.804, "(10-10)": 0.636, "(11-20)": 0.637, "(10-11)": 0.643}}, "LAK": {"rho_lambda_1e-16_ohm_m2": {"along a": 14.2, "along c": 8.7, "mean": 11.7}, "mean_speed_1e5_m_s": 4.02, "ballistic_conductance_1e15_S_m2": {"(0001)": 0.772, "(10-10)": 0.575, "(11-20)": 0.572, "(10-11)": 0.584}}, "HSE06": {"rho_lambda_1e-16_ohm_m2": {"along a": 15.2, "along c": 9.3, "mean": 12.5}, "mean_speed_1e5_m_s": 5.06, "ballistic_conductance_1e15_S_m2": {"(0001)": 0.722, "(10-10)": 0.542, "(11-20)": 0.535, "(10-11)": 0.548}}, "r²SCAN with spin–orbit coupling": {"rho_lambda_1e-16_ohm_m2": {"along a": 13.5, "along c": 9.1, "mean": 11.6}, "mean_speed_1e5_m_s": 3.89, "ballistic_conductance_1e15_S_m2": {"(0001)": 0.751, "(10-10)": 0.592, "(11-20)": 0.591, "(10-11)": 0.6}}}, "at_0_K": {"Hall_coefficient_1e-10_m3_C": {"r²SCAN": {"equal_mean_free_paths": {"field along a": -0.621, "field along c": -3.04, "mean": -1.43}, "equal_relaxation_times": {"field along a": -1.83, "field along c": -2.16, "mean": -1.94}}}, "largest_change_of_a_component_with_finer_meshes_and_sheets_in_r²SCAN": {"equal_mean_free_paths": {"1e-10_m3_C": 0.003, "percent_of_the_largest_component": 0.1}, "equal_relaxation_times": {"1e-10_m3_C": 0.002, "percent_of_the_largest_component": 0.1}}}, "copper_calculated_likewise": {"Hall_coefficient_at_295_K_1e-10_m3_C": {"with_the_phonons'_scattering": {"r²SCAN": -0.399, "PBEsol": -0.389, "RPBE": -0.477}, "equal_mean_free_paths": {"r²SCAN": -0.357, "PBEsol": -0.358, "LAK": -0.35, "HSE06": -0.375}, "equal_relaxation_times": {"r²SCAN": -0.452, "PBEsol": -0.453, "LAK": -0.444, "HSE06": -0.472}}, "transverse_magnetoresistance_at_100_T_nm_percent": {"r²SCAN": 0.027, "PBEsol": 0.027, "LAK": 0.027, "HSE06": 0.028}}, "structure_in_r²SCAN": {"conventional_cell": {"lengths_A": [3.1089, 3.1089, 11.2516], "angles_deg": [90.0, 90.0, 120.0]}, "primitive_vectors_A": [[3.1089, 0.0, 0.0], [-1.5545, 2.6924, 0.0], [0.0, 0.0, 11.2516]], "fractional_sites": [["V", 0.3333, 0.6667, 0.5915], ["V", 0.6667, 0.3333, 0.0915], ["V", 0.6667, 0.3333, 0.4085], ["V", 0.3333, 0.6667, 0.9085], ["C", 0.0, 0.0, 0.0], ["C", 0.0, 0.0, 0.5], ["As", 0.3333, 0.6667, 0.25], ["As", 0.6667, 0.3333, 0.75]]}, "notes_on_the_results": {"doubts": ["In HSE06 the program warned of a possible lower state, with a gap or unpaired spins, though true metals can get that warning too. None was searched for."]}, "run_times": ["r²SCAN relaxation of the crystal, with a search for lower electronic states, in our DFT code (8 atoms): 157 s on 32 vCPUs (AMD EPYC).", "r²SCAN Fermi sheets at 295 K, with their orbits in a magnetic field, in our DFT code (8 atoms): 94 s on 16 vCPUs (Intel Xeon).", "r²SCAN Fermi sheets at 0 K, with their orbits in a magnetic field, in our DFT code, 2 runs (8 atoms): 17 to 25 s each on 16 vCPUs (AMD EPYC, Intel Xeon).", "PBEsol Fermi sheets at 295 K, with their orbits in a magnetic field, in our DFT code (8 atoms): 63 s on 16 vCPUs (AMD EPYC).", "LAK Fermi sheets at 295 K, with their orbits in a magnetic field, in our DFT code (8 atoms): 90 s on 16 vCPUs (Intel Xeon).", "HSE06 Fermi sheets at 295 K, with their orbits in a magnetic field, in our DFT code (8 atoms): 43 s on 16 vCPUs (AMD EPYC).", "r²SCAN with spin–orbit coupling Fermi sheets at 295 K, with their orbits in a magnetic field, in our DFT code (8 atoms): 161 s on 16 vCPUs (Intel Xeon)."]}